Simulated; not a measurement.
{"formula": "Au4ZnIn", "space_group": "P2_1/m", "property": "relaxed structure and formation energy", "method": {"name": "r²SCAN", "program": "dft", "known_error": "On alloys and other crystals with few anions or none in our tests, it missed measured formation enthalpies by 0.05 eV per atom and volumes by 1.5% on average. Its competing phases and elements may have used any of our builds. Put on one zero, their energies agreed within 0.13 meV per atom in nine of ten, but about one magnetic run in fifty ended in another state."}, "notes": ["A learned potential took the relaxation's first steps, and DFT finished it. No distortion of lower symmetry was looked for, except any that an order of spins or orbitals brings, so the crystal may be unstable against one.", "The values with spin–orbit coupling rest on a further run, with no atom moved. All the others leave it out.", "The hull is built from a list of measured and predicted phases of these elements, in the same method. Most of those were relaxed by a learned potential and then loosely by DFT, which in a few left the potential's cell as it was.", "In our tests the cohesive energies of 22 transition metals missed by 0.4 eV per atom on average, and a compound carries its elements' errors in proportion.", "The states at the Fermi level are averaged over about 0.1 eV.", "A label such as Au1 counts that element's sites, in the structure's order.", "The formation energy is relative to fcc Au, hcp Zn and tetragonal In.", "Our list of phases has no other structure of this formula, so none was compared."], "values": {"formation_energy_eV_per_atom": -0.142, "energy_above_hull_meV_per_atom": 51, "cohesive_energy_eV_per_atom": 3.07, "band_gap_eV": 0.0, "states_at_fermi_level_per_eV_per_atom": 0.32, "unenhanced_sommerfeld_coefficient_mJ_per_K2_per_mol_of_atoms": 0.76, "density_g_per_cm3": 14.91, "volume_Å3_per_atom": 17.96, "magnetic_order": "none", "formation_energy_with_spin_orbit_eV_per_atom": -0.142, "band_gap_with_spin_orbit_eV": 0.0, "states_at_fermi_level_with_spin_orbit_per_eV_per_atom": 0.33, "dimensions_of_bonding": 3, "is_polar": false, "nearest_neighbours_Å": {"Au–Zn": 2.57, "Au–In": 2.78, "Au–Au": 2.84}, "neighbours": {"Au1": "7 Au (1 at 2.84, 2 at 2.97 and 4 at 3.03 Å), 3 In (2 at 2.85 and 1 at 2.91 Å) and 1 Zn at 2.85 Å", "Au2": "4 Zn (1 at 2.57, 1 at 2.69 and 2 at 2.88 Å), 1 In at 2.78 Å and 5 Au (1 at 2.84, 2 at 2.95 and 2 at 3.00 Å)", "Au3": "2 Zn at 2.72 and 2.82 Å, 7 Au at 2.84 to 3.03 Å and 3 In (2 at 2.95 and 1 at 3.11 Å)", "Zn": "9 Au at 2.57 to 2.88 Å and 1 In at 3.08 Å", "In": "10 Au at 2.78 to 3.11 Å and 1 Zn at 3.08 Å"}, "shortest_distances_of_other_pairs_Å": {"Zn–Zn": 3.64}, "lowest_mixture_of_other_formulas": [{"formula": "Au3Zn", "space_group": "Cmce", "share_of_atoms": 0.667, "formation_energy_eV_per_atom": -0.149, "structure_is_from": "the Materials Project"}, {"formula": "AuIn", "space_group": "Cmcm", "share_of_atoms": 0.333, "formation_energy_eV_per_atom": -0.28, "structure_is_from": "our own calculations"}], "energy_above_that_mixture_meV_per_atom": 51}, "structure": {"cell": {"a": 5.254, "b": 5.696, "c": 7.515, "beta": 106.59}, "sites": [["Au", "2e", 0.1319, 0.25, 0.3582], ["Au", "2e", 0.2006, 0.25, 0.9971], ["Au", "4f", 0.396, 0.001, 0.7099], ["Zn", "2e", 0.7202, 0.25, 0.0153], ["In", "2e", 0.8504, 0.25, 0.6405]], "relaxed_in": "r²SCAN", "before_relaxation": {"source": "a calculated one from the Alexandria database", "space_group": "P2_1/m", "cell": {"a": 5.371, "b": 5.734, "c": 7.613, "beta": 107.77}, "sites": [["Au", "2e", 0.1356, 0.25, 0.3554], ["Au", "2e", 0.2042, 0.25, 0.9944], ["Au", "4f", 0.3963, 0.0018, 0.7102], ["Zn", "2e", 0.7274, 0.25, 0.0167], ["In", "2e", 0.8485, 0.25, 0.6367]]}}, "notes_on_the_results": {"notes": ["No lower state came from starting with parallel spins."]}, "run_times": {"relaxation_and_ground_state": ["The learned potential PET-MAD, first guess at the structure, which DFT may not use (12 atoms): 19 s on 4 vCPUs (Intel Xeon).", "r²SCAN single point, 2 runs (12 atoms): 26 s (144 k-points, light settings) and 34 s (54 k-points, spin-polarised) on 4 vCPUs (Intel Xeon).", "r²SCAN single point, 3 runs (12 atoms): from 16 s (144 k-points, spin-polarised, light settings) to 22 s (400 k-points) on 16 vCPUs (Intel Xeon), summing to 55 s.", "r²SCAN relaxation, 2 runs (12 atoms): 33 s (200 k-points, 9 steps) and 34 s (400 k-points, 5 steps) on 16 vCPUs (Intel Xeon).", "r²SCAN single point with band energies (12 atoms, 200 k-points, bands at 320 k-points): 43 s on 16 vCPUs (Intel Xeon).", "r²SCAN single point with density of states (12 atoms, 90 k-points, 720-point k-mesh for the density of states): 26 s on 16 vCPUs (Intel Xeon).", "r²SCAN+SOC single point with density of states (12 atoms, 90 k-points, 720-point k-mesh for the density of states): 72 s on 16 vCPUs (Intel Xeon).", "Together these used 75 vCPU-minutes."]}}